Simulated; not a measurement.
{"series": "H between the atoms in GaAs, at each charge, as a scatterer of heat", "what_changes": "the charge", "about": "These values are gathered from the members' own records, and the series may have further members that aren't given here. A pair of members is compared in the methods that have both. The methods disagree on it if two put it in opposite orders, each by more than any stated margin, and it's otherwise too close to tell if one is within that margin. Signs are counted likewise. A percentage is null where the mean size is within the margin. Agreement between methods doesn't show that they're right.", "quantities": [{"quantity": "the thermal resistivity that 1e20 defects per cm³ add at 300 K, in m K/kW", "methods_and_checks": ["Each value is from VASP's force constants in that method, our T-matrix for one defect, and phono3py's Boltzmann equation, with our own sum over the three lowest branches. HSE06 and PBEsol take part of their force constants from r²SCAN, so the three aren't independent. Scattering by free carriers is left out, and for dopants that give them the measured added resistivity is typically four times r²SCAN's. For other impurities r²SCAN's is typically off by a factor of 1.6, either way. Both missed our pass mark of 1.5. Defects nearly always lower the conductivity, so the tally of signs says little here."], "members": [{"member": "a charge of +1", "note": "It's rough in every method, for a reason that its own record gives.", "r²SCAN": 12.6, "HSE06": 13.1, "PBEsol": 19.1}, {"member": "a charge of −1", "r²SCAN": 17.7, "HSE06": 16.4, "PBEsol": 20.3}], "agreement": {"all methods": {"on_each_member's_sign": {"agree": 2, "disagree": 0}, "on_each_pair's_order": {"agree": 1, "disagree": 0}}, "HSE06 against r²SCAN": {"on_each_member's_sign": {"agree": 2, "disagree": 0}, "on_each_pair's_order": {"agree": 1, "disagree": 0}, "mean_difference": -0.4, "mean_absolute_difference_as_percent_of_the_mean_size": 5.9, "mean_absolute_difference_in_changes_between_members_as_percent_of_their_mean_size": 35.3}, "PBEsol against r²SCAN": {"on_each_member's_sign": {"agree": 2, "disagree": 0}, "on_each_pair's_order": {"agree": 1, "disagree": 0}, "mean_difference": 4.55, "mean_absolute_difference_as_percent_of_the_mean_size": 30.0, "mean_absolute_difference_in_changes_between_members_as_percent_of_their_mean_size": 76.5}}}, {"quantity": "the fall in the conductivity, as a mean over directions, at 300 K with 1e20 defects per cm³, in per cent", "methods_and_checks": ["Each value is from VASP's force constants in that method, our T-matrix for one defect, and phono3py's Boltzmann equation, with our own sum over the three lowest branches. HSE06 and PBEsol take part of their force constants from r²SCAN, so the three aren't independent. Scattering by free carriers is left out, and for dopants that give them the measured added resistivity is typically four times r²SCAN's. For other impurities r²SCAN's is typically off by a factor of 1.6, either way. Both missed our pass mark of 1.5. Defects nearly always lower the conductivity, so the tally of signs says little here."], "members": [{"member": "a charge of +1", "note": "It's rough in every method, for a reason that its own record gives.", "r²SCAN": 35.3, "HSE06": 38.1, "PBEsol": 41.4}, {"member": "a charge of −1", "r²SCAN": 43.3, "HSE06": 43.5, "PBEsol": 42.9}], "agreement": {"margin": 1.0, "all methods": {"on_each_member's_sign": {"agree": 2, "disagree": 0}, "on_each_pair's_order": {"agree": 1, "disagree": 0}}, "HSE06 against r²SCAN": {"on_each_member's_sign": {"agree": 2, "disagree": 0}, "on_each_pair's_order": {"agree": 1, "disagree": 0}, "mean_difference": 1.5, "mean_absolute_difference_as_percent_of_the_mean_size": 3.8, "mean_absolute_difference_in_changes_between_members_as_percent_of_their_mean_size": 32.5}, "PBEsol against r²SCAN": {"on_each_member's_sign": {"agree": 2, "disagree": 0}, "on_each_pair's_order": {"agree": 1, "disagree": 0}, "mean_difference": 2.85, "mean_absolute_difference_as_percent_of_the_mean_size": 8.3, "mean_absolute_difference_in_changes_between_members_as_percent_of_their_mean_size": 81.2}}}]}